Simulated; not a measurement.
{"formula": "AgBiO3", "space_group": "C2/m", "property": "optical response and colour of a metal", "method": {"name": "r²SCAN", "program": "dft", "known_error": "In our tests on 21 metals, its reflectance near 633 nm missed the measured one by 4 percentage points in the median, but by 19 to 28 in copper, TiN and AuAl₂, and in an earlier test by 38 in VN."}, "notes": ["The spectrum is that of independent particles, without local fields or spin–orbit coupling. The free electrons' damping isn't calculated, but taken as 0.1 eV. The transitions between bands are smeared by 0.1 eV, and their lifetimes, which would smooth peaks and dips, are left out.", "A reflectance is a flat surface's at normal incidence, and the colour is that of its mirror reflection in daylight. They and ε are means over polarisations. The film is free-standing and has that mean ε, and the sunlight is AM1.5G. The sphere is far smaller than the wavelength, and a value for a range is a mean over photon energy.", "r²SCAN puts the filled d bands of Ag too high, so any transitions from them begin too low, in a true metal by some tenths of an eV.", "The remaining notes are on the crystal's structure and ground state.", "r²SCAN puts Cu's and Ag's filled d levels too high, so such a compound's gap is typically 0.8 to 1.5 eV too narrow, and can close."], "structure": {"cell": {"a": 5.718, "b": 9.786, "c": 6.095, "beta": 116.22}, "sites": [["Ag", "4i", 0.1723, 0, 0.3837], ["Bi", "4g", 0, 0.3306, 0], ["O", "4i", 0.4895, 0, 0.2218], ["O", "8j", 0.0886, 0.1845, 0.7903]], "relaxed_in": "r²SCAN", "starting_structure": "a calculated one from the Alexandria database"}, "values": {"unscreened_plasma_energy_of_free_electrons_eV": null, "polarisation_of_plasmon_and_onset": "none, as they are those of the mean ε", "lowest_plasmon_eV": null, "interband_onset_eV": null, "reflectance_percent": {"450 nm": 18, "550 nm": 22, "633 nm": 22, "650 nm": 22}, "permittivity_at_633_nm": {"ε1": 5.3, "ε2": 4.1}, "interband_ε2": {"0.5 eV": 4.7, "0.75 eV": 4.5, "1 eV": 3.7, "1.25 eV": 3.5, "1.5 eV": 3.6, "2 eV": 4.2, "3 eV": 3.0, "5 eV": 2.3}, "colour_CIELAB": {"L*": 54, "a*": -1, "b*": 6, "C*": 6}, "sunlight_absorbed_by_an_opaque_piece_percent": 79, "daylight_through_a_10_nm_film_percent": 65, "width_of_hyperbolic_range_eV": 0.0, "absorption_of_a_small_sphere_in_water_um2_per_um3": {"400 to 700 nm": 14, "700 to 1350 nm": 5.2}, "mean_interband_ε2_from_800_to_2500_nm": 3.9}, "ground_state": {"method": "r²SCAN", "program": "dft", "energy_above_hull_meV_per_atom": 60, "magnetic_order": "none"}, "notes_on_the_results": {"notes": ["In this method it is a semimetal, whose few free carriers depend on how the Fermi level is smeared. Their plasma energy comes out about 0.5 eV (0.6 at 19° from c, 0.5 at 45° from a and 0.5 along b), which is too rough to count as a value, and the plasmon gets none either.", "Up to 8 eV, the mean ε₂ of the transitions between bands has local peaks of 4.2 at 2.1 eV and 6.2 at 7.8 eV. It is already over 1 at 0.3 eV, the lowest energy that is looked at, so no onset is given.", "At 633 nm, depending on the polarisation, the reflectance runs from 18 to 25%, a contrast of 7 points.", "Between 0.5 and 5 eV, a small sphere of it in water absorbs with its most prominent peak at 3.80 eV, where its cross-section for each volume is 21 μm² per μm³ and ε is 2.8 + 2.8i for the polarisation that absorbs most. The sphere's plasmon needs ε₁ near −3.5 and a small ε₂."]}, "run_times": {"this_property": ["r²SCAN single point with independent-particle optics (10 atoms, 448 k-points, 100 bands, k·p interpolation between the k-points): 30 s on 16 vCPUs (AMD EPYC)."]}}